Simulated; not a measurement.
{"formula": "Na2Zn(SeO4)2·2H2O", "space_group": "P-1", "property": "refractive index and optical absorption", "method": {"name": "r²SCAN by independent particles, moved to HSE06's gap, without excitons, local fields, phonons or spin–orbit coupling", "program": "dft", "known_error": "In our tests on 54 crystals with direct gaps over 1.2 eV, it missed the refractive index measured below the gap by 3% on average, while Abbe numbers were about a quarter too high, and absorption near the edge was often only half the measured."}, "notes": ["The remaining notes are on the crystal's structure and ground state.", "The gap in r²SCAN is typically 20 to 30% too narrow, by our tests."], "values": {"refractive_index_at_long_wavelengths": 1.66, "electronic_permittivity": 2.76, "refractive_index_at_589_nm": 1.68, "refractive_index_at_589_nm_by_polarisation": {"at 24° from a": 1.67, "at 37° from c": 1.68, "at 43° from b": 1.69}, "birefringence_at_long_wavelengths": 0.025, "birefringence_at_589_nm": 0.025, "abbe_number": 55, "onset_of_direct_absorption_at_1_per_μm_eV": 6.09, "onset_above_band_gap_eV": 0.64, "onset_of_direct_absorption_at_10_per_μm_eV": 6.75, "direct_absorption_at_589_nm_per_μm": 0, "efficiency_of_an_ideal_solar_cell_0.5_μm_thick_by_direct_absorption_percent": 0.0}, "structure": {"cell": {"a": 5.543, "b": 5.935, "c": 7.137, "alpha": 108.23, "beta": 98.67, "gamma": 107.84}, "sites": [["Na", "2i", 0.3435, 0.7195, 0.25], ["Zn", "1a", 0, 0, 0], ["H", "2i", 0.0805, 0.1536, 0.7026], ["H", "2i", 0.1407, 0.124, 0.3893], ["Se", "2i", 0.3291, 0.6639, 0.7597], ["O", "2i", 0.0713, 0.9599, 0.271], ["O", "2i", 0.0819, 0.6595, 0.8664], ["O", "2i", 0.2847, 0.3635, 0.6277], ["O", "2i", 0.3486, 0.8297, 0.6155], ["O", "2i", 0.3994, 0.229, 0.0509]], "relaxed_in": "r²SCAN", "starting_structure": "a measured one from the Crystallography Open Database"}, "ground_state": {"method": "r²SCAN", "program": "dft", "energy_above_hull_meV_per_atom": 0, "magnetic_order": "none"}, "notes_on_the_results": {"notes": ["Every transition is moved up by 1.37 eV, which makes the least direct gap 5.63 eV, as in HSE06. The band gap in HSE06 is 5.45 eV, and without phonons nothing is absorbed between the two.", "The transition across r²SCAN's least direct gap, at Γ, is forbidden or nearly so: its Kane energy 2|p|²/m is under 0.01 eV. The first transition at that point whose mean Kane energy is 1 eV or more lies 0.90 eV higher.", "Direct absorption that is under 1 per μm, but can still matter in a thick piece, begins at the least direct gap of 5.63 eV.", "Some polarisation reaches 1 per μm at 5.98 eV, and at 6.42 eV all of them do, a spread of 0.44 eV. The first polarisation lies at 10° from a and the last at 28° from c, 87° apart.", "Up to 13 eV, the mean ε₂, smoothed, has peaks of 2.0 at 7.9 eV, 3.3 at 10.4 eV and 3.1 at 12.2 eV.", "The onsets share the error of HSE06's gap. In our tests on crystals other than halides to which it gave 4 to 6 eV, HSE06 missed 14 measured band gaps by 0.4 eV on average, nearly always too narrow, and 28 edges of absorption by as much, either way."]}, "run_times": {"this_property": ["HSE06 single point with band energies (19 atoms, 36 k-points, bands at 7 k-points): 19 s on 16 vCPUs (AMD EPYC).", "r²SCAN single point with independent-particle optics, 2 runs (19 atoms, 80 k-points): 10 s (1 k-point for the optics, 31 empty bands) and 94 s (49 empty bands) on 16 vCPUs (AMD EPYC).", "Together these used 33 vCPU-minutes."]}}